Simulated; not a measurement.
{"formula": "LaZn3Ti4O12", "space_group": "Im-3", "property": "plasma frequency and Fermi velocity", "method": {"name": "r²SCAN+U (U = 1.4 eV on Ti)", "program": "The DFT code and BoltzTraP2 26.3.1", "known_error": "In our tests on 28 metals, its plasma frequencies missed the measured ones by 13% in the median and were mostly too high, most of all in the magnets Fe and FeSn, at 1.7 and 2.6 times the measured."}, "notes": ["BoltzTraP2 interpolated the bands from 61 irreducible k-points. The sums over the Fermi surface are at 300 K, without spin–orbit coupling. The plasma frequency is Drude's, unscreened. All electrons are taken to have one mean free path λ, which isn't calculated. Correlations that make electrons heavier are left out.", "These figures depend on the U, and this method can leave a real Mott insulator metallic.", "These are the figures of the magnetic order that is given, and can change much with that order.", "The remaining notes are on the crystal's structure and ground state.", "r²SCAN+U can choose the wrong magnetic order, or give one to a crystal that really has none."], "caution": "The crystal's structure or ground state is in some doubt; see the notes after the results.", "values": {"plasma_frequency_eV": 1.52, "rms_fermi_velocity_1e5_m_per_s": 2.59, "resistivity_times_mean_free_path_1e-16_ohm_m2": 56.0, "spin_polarisation_of_current_percent": 100}, "structure": {"cell": {"a": 7.513}, "sites": [["La", "2a", 0, 0, 0], ["Zn", "6b", 0, 0.5, 0.5], ["Ti", "8c", 0.25, 0.25, 0.25], ["O", "24g", 0, 0.1827, 0.3005]], "relaxed_in": "r²SCAN+U (U = 1.4 eV on Ti)", "starting_structure": "a calculated one from the Open Quantum Materials Database"}, "ground_state": {"method": "r²SCAN+U", "program": "dft", "energy_above_hull_meV_per_atom": 60, "magnetic_order": "ferromagnetic"}, "notes_on_the_results": {"notes": ["The mean plasma frequency is 1.52 eV for the majority spin and 0.01 eV for the minority spin, which add in squares. In these sums the two spins have 0.14 and 0.00 states per eV and atom. With one relaxation time, the current's spin polarisation is 100%, in favour of the majority spin.", "The remaining notes are on the crystal's structure and ground state.", "The Ti ions lie on a symmetry axis and, by a rough count from the net moment, may have their d level partly filled, and no run started from a Jahn–Teller distortion that alternates from ion to ion. So r²SCAN+U could have missed a gap that needs such a distortion, or an order of the orbitals or charges.", "The ground state's Fermi level lies about 0.8 eV above a gap of about 2.1 eV, with 1 electron between them for every 20 atoms.", "The crystal comes out as a metal with its U, which suits insulators: a U favours moments, and an order of charges or orbitals that would open a gap can be missed."]}, "run_times": {"this_property": ["r²SCAN+U single point with band energies, 3 runs (20 atoms, 8×8×8 k-mesh, spin-polarised): from 9 s (bands at 24 k-points) to 35 s (bands at 320 k-points) on 16 vCPUs (AMD EPYC), summing to 59 s.", "BoltzTraP2, band interpolation and Boltzmann transport, 2 runs (20 atoms, 7 bands): 4 s (24 irreducible k-points) and 4 s (61 irreducible k-points) on 4 vCPUs (AMD EPYC).", "Together these used 16 vCPU-minutes."]}}